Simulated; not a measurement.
{"formula": "Sr2B5O9(OH)·H2O", "space_group": "P1", "property": "electronic permittivity and Born charges", "method": {"name": "HSE06 perturbation theory, with the ions held, on the structure from r²SCAN", "program": "dft", "known_error": "In our tests of HSE06 on 19 crystals without moments, the electronic permittivity was typically 2% from the measured one, and at worst 35% too low, but no tested crystal was molecular or hydrogen-bonded."}, "notes": ["The indices and the reflectance, at normal incidence, hold well below the gap and above the vibrations, and the polarisability is by Clausius and Mossotti's relation. A single permittivity is a mean over directions, and the single index and the reflectance follow from the mean electronic permittivity. The principal indices are listed lowest first, and the birefringence is their spread.", "Tensors have x along a and y in the plane of a and b, and a Born tensor is that of the atom at its site's listed position, with a row for each direction of the field. An element's sites are numbered in the structure's order.", "The structure's stability wasn't tested in HSE06.", "The remaining notes are on the crystal's structure and ground state.", "The gap in r²SCAN is typically 20 to 30% too narrow, by our tests."], "structure": {"cell": {"a": 6.495, "b": 6.512, "c": 11.329, "alpha": 88.33, "beta": 86.12, "gamma": 61.37}, "sites": [["Sr", "1a", 0, 0, 0], ["Sr", "1a", 0.0033, 0.813, 0.4759], ["Sr", "1a", 0.4132, 0.9532, 0.6879], ["Sr", "1a", 0.4126, 0.4544, 0.1946], ["H", "1a", 0.925, 0.6468, 0.7259], ["H", "1a", 0.9633, 0.2597, 0.2273], ["H", "1a", 0.8685, 0.2076, 0.7617], ["H", "1a", 0.8976, 0.7481, 0.2353], ["H", "1a", 0.9232, 0.9395, 0.7349], ["H", "1a", 0.9198, 1.0316, 0.233], ["B", "1a", 0.3119, 0.3432, 0.9563], ["B", "1a", 0.353, 0.1617, 0.4163], ["B", "1a", 0.4028, 0.4138, 0.7477], ["B", "1a", 0.4158, 0.9181, 0.2393], ["B", "1a", 0.4949, 0.6029, 0.9089], ["B", "1a", 0.493, 0.4109, 0.5218], ["B", "1a", 0.5301, 0.9153, 0.0144], ["B", "1a", 0.5754, 0.7247, 0.4329], ["B", "1a", 0.8715, 0.5236, 0.9949], ["B", "1a", 0.9055, 0.3313, 0.4746], ["O", "1a", 0.0163, 0.7919, 0.2487], ["O", "1a", 0.0963, 0.3571, 0.0148], ["O", "1a", 0.1381, 0.1691, 0.4789], ["O", "1a", 0.3097, 0.3139, 0.8276], ["O", "1a", 0.3185, 0.5623, 0.9772], ["O", "1a", 0.3363, 0.1367, 0.2852], ["O", "1a", 0.3727, 0.372, 0.4266], ["O", "1a", 0.3987, 0.3584, 0.6333], ["O", "1a", 0.4004, 0.881, 0.1228], ["O", "1a", 0.4413, 0.8475, 0.9156], ["O", "1a", 0.441, 0.6571, 0.5192], ["O", "1a", 0.497, 0.5499, 0.7811], ["O", "1a", 0.5033, 0.7252, 0.3109], ["O", "1a", 0.5109, 0.1457, 0.0079], ["O", "1a", 0.5511, 0.9525, 0.4603], ["O", "1a", 0.7306, 0.4449, 0.9512], ["O", "1a", 0.7499, 0.2541, 0.5118], ["O", "1a", 0.7867, 0.7529, 0.0234], ["O", "1a", 0.8305, 0.5535, 0.4344], ["O", "1a", 0.8507, 0.2111, 0.2076], ["O", "1a", 0.8512, 0.7934, 0.6846], ["O", "1a", 0.9887, 0.0471, 0.7706]], "relaxed_in": "r²SCAN", "starting_structure": "a measured one from the Crystallography Open Database"}, "values": {"electronic_permittivity": 2.57, "refractive_index": 1.6, "principal_refractive_indices": [1.591, 1.599, 1.624], "birefringence": 0.033, "reflectance_below_the_gap": 0.054, "electronic_polarisability_Å3_per_formula_unit": 17.2, "electronic_permittivity_tensor": [[2.56, 0.03, 0.02], [0.03, 2.62, 0.01], [0.02, 0.01, 2.54]], "born_charges_e": [{"site": "Sr1", "mean": 2.48, "tensor": [[2.58, -0.04, -0.02], [-0.04, 2.6, -0.01], [0.02, -0.03, 2.26]]}, {"site": "Sr2", "mean": 2.47, "tensor": [[2.6, -0.04, 0.01], [-0.03, 2.48, 0.11], [-0.05, 0.05, 2.32]]}, {"site": "Sr3", "mean": 2.48, "tensor": [[2.32, 0.14, -0.02], [0.14, 2.44, -0.04], [-0.05, -0.01, 2.68]]}, {"site": "Sr4", "mean": 2.48, "tensor": [[2.29, 0.11, 0.01], [0.05, 2.57, 0], [0.03, 0.01, 2.57]]}, {"site": "H1", "mean": 0.31, "tensor": [[0.39, -0.05, -0.03], [-0.04, 0.23, 0.05], [-0.03, 0.05, 0.31]]}, {"site": "H2", "mean": 0.44, "tensor": [[0.49, 0, 0], [-0.05, 0.35, 0.02], [0.02, 0.03, 0.47]]}, {"site": "H3", "mean": 0.41, "tensor": [[0.34, -0.09, -0.02], [-0.05, 0.45, 0.07], [-0.04, 0.06, 0.44]]}, {"site": "H4", "mean": 0.33, "tensor": [[0.27, -0.02, -0.03], [-0.02, 0.27, -0.01], [-0.03, 0, 0.46]]}, {"site": "H5", "mean": 0.88, "tensor": [[1.13, 0.83, 0.47], [0.75, 0.94, 0.4], [0.53, 0.49, 0.57]]}, {"site": "H6", "mean": 0.86, "tensor": [[0.28, 0.19, -0.07], [0.27, 1.95, -0.29], [-0.08, -0.34, 0.36]]}, {"site": "B1", "mean": 2.47, "tensor": [[2.51, 0.16, -0.34], [-0.17, 2.46, -0.21], [0.05, -0.14, 2.45]]}, {"site": "B2", "mean": 2.47, "tensor": [[2.54, 0.22, -0.11], [-0.04, 2.58, 0.25], [0.06, 0.1, 2.3]]}, {"site": "B3", "mean": 2.07, "tensor": [[1.88, 0.82, -0.08], [0.85, 1.39, 0.11], [0.11, 0.24, 2.95]]}, {"site": "B4", "mean": 2.08, "tensor": [[0.83, 0.15, 0.3], [0.19, 2.55, 0.06], [0.44, 0.05, 2.86]]}, {"site": "B5", "mean": 2.36, "tensor": [[2.57, 0.05, 0.24], [0.26, 2.21, 0.09], [0.2, 0.09, 2.31]]}, {"site": "B6", "mean": 2.49, "tensor": [[2.63, 0, 0.2], [0.19, 2.29, 0.07], [-0.22, -0.11, 2.56]]}, {"site": "B7", "mean": 2.48, "tensor": [[2.31, 0.08, -0.01], [0.1, 2.67, 0.11], [-0.28, -0.01, 2.47]]}, {"site": "B8", "mean": 2.38, "tensor": [[2.21, -0.04, -0.04], [-0.07, 2.55, -0.36], [0.08, -0.2, 2.39]]}, {"site": "B9", "mean": 2.09, "tensor": [[2.62, -0.36, 0.59], [-0.21, 2.7, 0.23], [0.46, 0.39, 0.96]]}, {"site": "B10", "mean": 2.11, "tensor": [[2.69, -0.37, -0.34], [-0.29, 2.68, -0.49], [-0.43, -0.39, 0.95]]}, {"site": "O1", "mean": -1.47, "tensor": [[-1.05, 0.09, 0.11], [0.07, -1.89, 0.05], [0.08, 0.12, -1.47]]}, {"site": "O2", "mean": -1.72, "tensor": [[-2.49, 0.53, 0.12], [0.51, -1.63, 0.09], [0.19, 0.02, -1.03]]}, {"site": "O3", "mean": -1.73, "tensor": [[-2.48, 0.57, 0.25], [0.64, -1.63, 0.02], [0.32, 0, -1.08]]}, {"site": "O4", "mean": -1.64, "tensor": [[-1.29, -0.37, 0.37], [-0.32, -1.22, 0.09], [0.29, 0.06, -2.4]]}, {"site": "O5", "mean": -1.76, "tensor": [[-1.9, -0.51, 0.27], [-0.44, -1.83, 0.02], [0.14, -0.04, -1.53]]}, {"site": "O6", "mean": -1.66, "tensor": [[-1.06, -0.26, -0.13], [-0.3, -1.95, -0.42], [-0.24, -0.37, -1.97]]}, {"site": "O7", "mean": -1.78, "tensor": [[-1.83, -0.56, -0.47], [-0.49, -1.86, -0.26], [-0.38, -0.22, -1.66]]}, {"site": "O8", "mean": -1.71, "tensor": [[-1.15, -0.24, 0.16], [-0.26, -1.15, -0.02], [0.11, -0.01, -2.83]]}, {"site": "O9", "mean": -1.76, "tensor": [[-1.26, -0.11, 0.15], [-0.1, -1.21, -0.06], [0.08, 0.01, -2.82]]}, {"site": "O10", "mean": -1.72, "tensor": [[-1.58, -0.3, -0.34], [-0.33, -1.89, -0.23], [-0.33, -0.25, -1.71]]}, {"site": "O11", "mean": -1.75, "tensor": [[-1.74, -0.32, 0.26], [-0.39, -2.0, 0.17], [0.33, 0.21, -1.51]]}, {"site": "O12", "mean": -1.63, "tensor": [[-1.52, -0.55, -0.37], [-0.57, -1.43, -0.27], [-0.41, -0.33, -1.94]]}, {"site": "O13", "mean": -1.66, "tensor": [[-1.06, -0.1, -0.36], [-0.1, -1.7, 0.46], [-0.38, 0.4, -2.22]]}, {"site": "O14", "mean": -1.76, "tensor": [[-1.43, -0.05, -0.07], [0, -2.52, 0.25], [-0.11, 0.36, -1.31]]}, {"site": "O15", "mean": -1.73, "tensor": [[-1.47, 0.09, -0.15], [0.09, -2.33, 0.07], [-0.18, 0.08, -1.4]]}, {"site": "O16", "mean": -1.65, "tensor": [[-2.3, 0.2, -0.54], [0.11, -1.58, 0.05], [-0.53, 0.04, -1.08]]}, {"site": "O17", "mean": -1.65, "tensor": [[-2.35, 0.21, 0.35], [0.17, -1.63, 0.02], [0.45, 0.03, -0.97]]}, {"site": "O18", "mean": -1.64, "tensor": [[-1.67, 0.23, -0.12], [0.18, -2.33, -0.19], [-0.02, -0.29, -0.92]]}, {"site": "O19", "mean": -1.65, "tensor": [[-1.62, 0.24, 0.01], [0.21, -2.42, 0.34], [0, 0.32, -0.92]]}, {"site": "O20", "mean": -1.33, "tensor": [[-1.02, 0, 0.06], [0.06, -1.85, 0.13], [0.04, 0.1, -1.14]]}, {"site": "O21", "mean": -1.44, "tensor": [[-1.75, -0.19, -0.1], [-0.18, -1.17, -0.24], [-0.08, -0.27, -1.4]]}, {"site": "O22", "mean": -1.32, "tensor": [[-1.45, -0.36, -0.16], [-0.37, -1.17, -0.25], [-0.19, -0.28, -1.33]]}]}, "ground_state": {"method": "r²SCAN", "program": "dft", "energy_above_hull_meV_per_atom": 0, "magnetic_order": "none"}, "run_times": {"this_property": ["HSE06 single point (42 atoms, 12 k-points): 24 s on 16 vCPUs (Intel Xeon).", "HSE06 DFPT permittivity and Born charges with their ground state (42 atoms, 12 k-points, further k-points of its own for the field's response): 61 s on 32 vCPUs (AMD EPYC).", "Together these used 39 vCPU-minutes."]}}